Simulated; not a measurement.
{"formula": "HfRh8Sb2", "space_group": "Immm", "property": "optical response and colour of a metal", "method": {"name": "r²SCAN", "program": "dft", "known_error": "In our tests on 21 metals, its reflectance near 633 nm missed the measured one by 4 percentage points in the median, but by 19 to 28 in copper, TiN and AuAl₂, and in an earlier test by 38 in VN."}, "notes": ["The spectrum is that of independent particles, without local fields or spin–orbit coupling. The free electrons' damping isn't calculated, but taken as 0.1 eV. The transitions between bands are smeared by 0.1 eV, and their lifetimes, which would smooth peaks and dips, are left out.", "A reflectance is a flat surface's at normal incidence, and the colour is that of its mirror reflection in daylight. They and ε are means over polarisations. The film is free-standing and has that mean ε, and the sunlight is AM1.5G. The sphere is far smaller than the wavelength, and a value for a range is a mean over photon energy.", "The lowest plasmon is taken as the first energy at which ε₁ rises through zero with an ε₂ under 2, or under 5 if that zero is sharp. The strongest peak of energy loss can lie far higher. Over 8 eV ε₁ often grazes zero, so the plasmon can be many eV wide, and another zero could have counted. Its energy hasn't been tested against measurement."], "structure": {"cell": {"a": 4.018, "b": 7.172, "c": 12.204}, "sites": [["Hf", "2a", 0, 0, 0], ["Rh", "4h", 0, 0.2267, 0.5], ["Rh", "4j", 0.5, 0, 0.1521], ["Rh", "8l", 0, 0.2591, 0.1683], ["Sb", "4i", 0, 0, 0.3281]], "relaxed_in": "r²SCAN", "starting_structure": "a calculated one from the Alexandria database"}, "values": {"unscreened_plasma_energy_of_free_electrons_eV": 2.68, "least_unscreened_plasma_energy_over_polarisations_eV": 2.39, "polarisation_of_plasmon_and_onset": "along b", "lowest_plasmon_eV": 21.39, "interband_onset_eV": null, "reflectance_percent": {"450 nm": 61, "550 nm": 61, "633 nm": 60, "650 nm": 60}, "permittivity_at_633_nm": {"ε1": -1.6, "ε2": 28}, "interband_ε2": {"0.5 eV": 90, "0.75 eV": 69, "1 eV": 61, "1.25 eV": 49, "1.5 eV": 40, "2 eV": 28, "3 eV": 15, "5 eV": 8.8}, "plasmonic_quality_−ε1/ε2_at_633_nm": 0.06, "colour_CIELAB": {"L*": 82, "a*": 0, "b*": 1, "C*": 1}, "sunlight_absorbed_by_an_opaque_piece_percent": 36, "daylight_through_a_10_nm_film_percent": 16, "width_of_hyperbolic_range_eV": 0.0, "absorption_of_a_small_sphere_in_water_um2_per_um3": {"400 to 700 nm": 12, "700 to 1350 nm": 3.4}, "mean_interband_ε2_from_800_to_2500_nm": 59}, "ground_state": {"method": "r²SCAN", "program": "dft", "energy_above_hull_meV_per_atom": 55, "magnetic_order": "none"}, "notes_on_the_results": {"notes": ["The free electrons' plasma energy is 2.68 eV (2.6 along a, 3.0 along b and 2.4 along c). The plasmon is given for light polarised along b, where the crystal conducts best. That polarisation's ε₁ first rises through zero at 0.31 eV, but with an ε₂ of 175 that is too damped to count as a plasmon. The lowest zero that is sharp, or has little loss, is the plasmon at 21.39 eV.", "For light polarised along b, the ε₂ of the transitions between bands is already over 1 at 0.3 eV, the lowest energy that is looked at, so no onset is given. A clear window, in which it stays under 1 just above the plasmon, is looked for only where the plasmon lies under 5 eV.", "At 633 nm, by axis, ε is 0.69 + 25i along a, −6.2 + 29i along b and 0.62 + 30i along c. Depending on the polarisation, it reflects 57% along a, 63% along b and 60% along c, a contrast of 6 points.", "The absorption of a small sphere of it in water has no strong, clear peak between 0.5 and 5 eV, but rises to 58 μm² per μm³ by 5 eV. The sphere's plasmon needs ε₁ near −3.5 and a small ε₂.", "From 0.3 eV, the lowest energy that is looked at, to 0.84 eV, ε₁ is negative for one polarisation and positive for another, and that is the widest of several such stretches. But to count as hyperbolic it has to be larger in size than ε₂ in both, and no such range is 0.05 eV wide. Within that stretch it comes nearest at 0.40 eV, where ε is −8.5 + 103i along a, 3.7 + 146i along b and 14 + 102i along c."]}, "run_times": {"this_property": ["r²SCAN single point with independent-particle optics (11 atoms, 324 k-points, 162-point k-mesh for the optics, 197 bands, k·p interpolation between the k-points): 4.5 min on 4 vCPUs (Intel Xeon)."]}}